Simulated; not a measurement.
{"formula": "LaCu3Si2", "space_group": "C2/m", "property": "Bader charges", "method": {"name": "r²SCAN, with Bader's analysis of the density", "program": "our DFT code", "known_error": "In our tests on over 100 crystals, our DFT code's and VASP's mean charges of an element differed by 0.01 e in the median, and by about 0.3 e at most, in perchlorates, where our DFT code's match a calculation with all the electrons."}, "notes": ["A Bader charge is not an oxidation state: in a salt it's usually smaller, and in an alloy it also counts how the atoms share the space.", "Our own script averages the atoms' charges, and gives any maximum of the density on a bond between two like atoms of a non-metal or metalloid to those atoms.", "Electrons between the atoms, as in an electride, count as an atom's unless the density has a maximum there."], "values": {"mean_charges_e": {"La": 1.48, "Cu": -0.2, "Si": -0.45}, "mean_basin_volumes_Å3": {"La": 21.7, "Cu": 13.5, "Si": 17.9}}, "structure": {"cell": {"a": 15.031, "b": 4.011, "c": 7.13, "beta": 114.08}, "sites": [["La", "4i", 0.1542, 0, 0.0785], ["Cu", "4i", 0.0301, 0, 0.3626], ["Cu", "4i", 0.315, 0, 0.5529], ["Cu", "4i", 0.4094, 0, 0.3409], ["Si", "4i", 0.1826, 0, 0.6572], ["Si", "4i", 0.4798, 0, 0.8194]], "relaxed_in": "r²SCAN", "starting_structure": "a calculated one from the Alexandria database"}, "ground_state": {"method": "r²SCAN", "program": "our DFT code", "energy_above_hull_meV_per_atom": 53, "magnetic_order": "none"}, "run_times": {"this_property": ["Our DFT code, r²SCAN single point with Bader charges (12 atoms, 480 k-points): 23 s on 16 vCPUs (AMD EPYC)."]}}